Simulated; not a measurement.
{"formula": "FeCo2B", "space_group": "Pnma", "property": "vacancy", "of": {"defect": "B vacancy", "charge": 0}, "method": {"name": "r²SCAN supercell, relaxed in a fixed cell", "program": "dft", "known_error": "In 25 pure metals the vacancy's energy was 0.3 eV from the measured one on average and up to 1.1 eV off; no alloy or metallic compound was checked, and of magnetic compounds only two oxides, whose O vacancies were 0.3 and 0.9 eV too high."}, "notes": ["It is in a ferromagnetic supercell of 96 atoms that repeats every 9.5 Å.", "In the compound the chemical potential of B is at most its element's, and wherever it is lower, the vacancy costs less by as much.", "The remaining notes are on the crystal's structure and ground state.", "r²SCAN puts the magnetic metals Cr, Fe and Co too low in energy beside many of their compounds, so one that has been made can seem unstable, most of all where that element is among its competing phases.", "r²SCAN can give a metal moments that are too large, or that the real one lacks, and can choose the wrong order."], "values": {"formation_energy_with_its_atom_put_in_its_element_eV": 1.02, "the_same_with_no_atom_moved_eV": 1.21, "element_as": "α-rhombohedral B (space group R-3m)", "change_of_net_moment_muB": 1.4}, "structure": {"cell": {"a": 5.256, "b": 6.523, "c": 4.44}, "sites": [["Fe", "4c", 0.0196, 0.25, 0.1226], ["Co", "8d", 0.1785, 0.0523, 0.656], ["B", "4c", 0.3886, 0.25, 0.9203]], "relaxed_in": "r²SCAN", "starting_structure": "a calculated one from the Materials Project"}, "ground_state": {"method": "r²SCAN", "program": "dft", "energy_above_hull_meV_per_atom": 74, "magnetic_order": "ferromagnetic"}, "notes_on_the_results": {"notes": ["Relaxing moves the nearest atoms: 6 Co by 0.01 Å inwards on average; 2 Fe by 0.13 Å inwards on average.", "A learned potential (PET-OMat) gave DFT its first guess, and found no other low minimum by pushing the atoms around this vacancy."]}, "run_times": {"this_property": ["The learned potential PET-OMat, relaxations of a supercell with a vacancy (95 atoms, 1 defect position): 51 s on 16 vCPUs (AMD EPYC).", "r²SCAN relaxation in a fixed cell, 2 runs (18 k-points, spin-polarised): 4.3 min (96 atoms, 5 steps) and 4.8 min (95 atoms, 4 steps) on 16 vCPUs (AMD EPYC).", "r²SCAN single point (16 atoms, 1,050 k-points, spin-polarised): 9 s on one H100 GPU.", "r²SCAN single point (16 atoms, 108 k-points, spin-polarised): 19 s on 4 vCPUs (AMD EPYC 9R45).", "r²SCAN single point (95 atoms, 18 k-points, spin-polarised): 2.8 min on 16 vCPUs (AMD EPYC).", "r²SCAN single point (95 atoms, 175 k-points, spin-polarised): 10 min on 32 vCPUs (AMD EPYC).", "Together these used 8.8 vCPU-hours and 9 s of an H100.", "Its runs, timed or not, include those on the perfect crystal, but not any shared ones behind its element's energy."]}}